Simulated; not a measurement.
{"formula": "Nb4Pt5Sn5", "space_group": "I-4", "property": "Bader charges", "method": {"name": "r²SCAN, with Bader's analysis of the density", "program": "our DFT code", "known_error": "In our tests on over 100 crystals, our DFT code's and VASP's mean charges of an element differed by 0.01 e in the median, and by about 0.3 e at most, in perchlorates, where our DFT code's match a calculation with all the electrons."}, "notes": ["Sites are numbered by element in the order of the structure's list, and are given only where an element's atoms differ by 0.05 e or more.", "A Bader charge is not an oxidation state: in a salt it's usually smaller, and in an alloy it also counts how the atoms share the space.", "Our own script averages the atoms' charges, and gives any maximum of the density on a bond between two like atoms of a non-metal or metalloid to those atoms.", "The values leave out spin–orbit coupling.", "The remaining notes are on the crystal's structure and ground state.", "In an intermetallic compound, boride, carbide or silicide of a transition metal, the gap in r²SCAN can be too wide as well as too narrow."], "values": {"mean_charges_e": {"Nb": 1.45, "Pt": -1.63, "Sn": 0.47}, "charges_of_unlike_sites_e": {"Pt1": -1.76, "Pt2": -1.6, "Sn1": 0.42, "Sn2": 0.48}, "mean_basin_volumes_Å3": {"Nb": 15.1, "Pt": 26.1, "Sn": 22.2}}, "structure": {"cell": {"a": 9.83, "c": 6.246}, "sites": [["Nb", "8g", 0.0985, 0.199, 0.2532], ["Pt", "2a", 0, 0, 0], ["Pt", "8g", 0.108, 0.7147, 0.4749], ["Sn", "2c", 0, 0.5, 0.25], ["Sn", "8g", 0.0873, 0.2204, 0.7589]], "relaxed_in": "r²SCAN", "starting_structure": "a calculated one from the Open Quantum Materials Database"}, "ground_state": {"method": "r²SCAN", "program": "our DFT code", "energy_above_hull_meV_per_atom": 0, "magnetic_order": "none"}, "run_times": {"this_property": ["Our DFT code, r²SCAN single point with Bader charges (14 atoms, 160 k-points): 54 s on 4 vCPUs (AMD EPYC)."]}}